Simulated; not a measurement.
{"formula": "K3Ta(O2)4", "space_group": "I-42m", "property": "elastic stiffness", "method": {"name": "r²SCAN, from the stresses under strains of about 1% with the atoms relaxed, at 0 K", "program": "dft", "known_error": "In our tests of r²SCAN on semiconductors and insulators without moments, the bulk modulus was typically 6% from the measured one (167 crystals), and the shear modulus 4%, mostly too high (57)."}, "notes": ["The constants are the independent ones, in Voigt's notation, with x along a and y in the plane of a and b.", "The first three moduli are a polycrystal's, as Hill's means of Reuss's and Voigt's bounds, and they give the sound speeds and the Debye temperature. The hydrostatic bulk modulus is a single crystal's, in the limit of zero pressure. The minimum conductivity is Cahill's estimate of what vibrations alone would carry in the same solid fully disordered, at high temperature, and isn't the crystal's.", "An elastically stable crystal can still have unstable vibrations.", "The values leave out spin–orbit coupling.", "The remaining notes are on the crystal's structure and ground state.", "In a wide-gap oxide of Ti, V, Nb, Ta, Mo or W, the gap in r²SCAN is typically 0 to 15% below the measured edge of absorption, by our tests."], "structure": {"cell": {"a": 6.811, "c": 7.763}, "sites": [["K", "2a", 0, 0, 0], ["K", "4d", 0, 0.5, 0.25], ["Ta", "2b", 0, 0, 0.5], ["O", "8i", 0.1399, 0.1399, 0.3095], ["O", "8i", 0.2127, 0.2127, 0.4796]], "relaxed_in": "r²SCAN", "starting_structure": "a calculated one from the Materials Project"}, "values": {"bulk_modulus_GPa": 38.3, "shear_modulus_GPa": 18.7, "young_modulus_GPa": 48.2, "poisson_ratio": 0.29, "elastically_stable": true, "elastic_constants_GPa": {"C11": 90.1, "C12": 28.6, "C13": 16.9, "C33": 54.0, "C44": 12.7, "C66": 17.3}, "density_g_per_cm3": 3.93, "hydrostatic_bulk_modulus_GPa": 36.6, "bulk_modulus_bounds_GPa": [36.6, 39.9], "shear_modulus_bounds_GPa": [17.4, 20.0], "universal_anisotropy_index": 0.84, "bulk_over_shear_modulus": 2.05, "young_moduli_along_x_y_z_GPa": [78.4, 78.4, 49.2], "linear_compressibilities_along_x_y_z_per_TPa": [6.35, 6.35, 14.5], "longitudinal_sound_speed_km_per_s": 4.01, "transverse_sound_speed_km_per_s": 2.18, "mean_sound_speed_km_per_s": 2.43, "debye_temperature_K": 294, "minimum_lattice_thermal_conductivity_W_per_m_K": 0.77}, "ground_state": {"method": "r²SCAN", "program": "dft", "energy_above_hull_meV_per_atom": 122, "magnetic_order": "none"}, "run_times": {"this_property": ["r²SCAN relaxation in a fixed cell for the elastic constants, 5 runs (12 atoms, 5×5×5 k-mesh): from 11 s (2 steps) to 49 s (7 steps) on 4 vCPUs, summing to 2.5 min."]}}